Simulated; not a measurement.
{"formula": "CuAlSeS", "space_group": "I2_12_12_1", "property": "point defect", "of": {"defect": "S vacancy"}, "method": {"name": "DD-RSH-CAM supercell at one k-point, with the atoms held where r²SCAN left them after a search in PBEsol, and corrected for its size", "program": "VASP 6.6.1, with our DFT code for the band gap and the permittivities, and pydefect 0.10.1 for the correction", "known_error": "Seven anion vacancies' levels were 0.2 eV from measured ones on average."}, "notes": ["Charges from +2 to −4 were calculated, in a supercell of 48 atoms whose images lie 10.2 Å apart. There, at one mean-value k-point, away from Γ, VASP relaxed 21 defect structures with PBEsol, and then, with r²SCAN, the best at each charge that the defect held. A relaxation stops, often at its first step in the second functional, once it is predicted to gain under 4 meV more in the first or 8 meV in the second, and that gain is counted. One that runs out of steps may have up to 50 meV left. The size correction (after Kumagai and Oba) uses a static permittivity of 8.3 to 8.6 by axis.", "The remaining notes are on the crystal's structure and ground state.", "r²SCAN puts Cu's and Ag's filled d levels too high, so such a compound's gap is typically 0.6 to 1.1 eV too narrow, and can close."], "caution": "Some of these results are doubtful; see the notes after them.", "structure": {"cell": {"a": 5.447, "b": 5.436, "c": 10.765}, "sites": [["Cu", "4c", 0, 0.25, 0.1395], ["Al", "4c", 0, 0.25, 0.6297], ["Se", "4b", 0.25, 0.4978, 0], ["S", "4a", 0.2614, 0, 0.25]], "relaxed_in": "r²SCAN", "starting_structure": "a calculated one from the Materials Project"}, "values": {"host_band_gap_eV": 3.35, "stable_charges": [2, 0, -1, -2], "transition_levels": [{"charges": "+2/0", "above_valence_band_eV": 1.01, "below_conduction_band_eV": 2.34}, {"charges": "0/-1", "above_valence_band_eV": 2.34, "below_conduction_band_eV": 1.01}, {"charges": "-1/-2", "above_valence_band_eV": 3.01, "below_conduction_band_eV": 0.34}]}, "ground_state": {"method": "r²SCAN", "program": "our DFT code", "energy_above_hull_meV_per_atom": 9, "magnetic_order": "none"}, "notes_on_the_results": {"notes": ["VASP then ran DD-RSH-CAM on six of the defect's structures and on the perfect cell, with the atoms held. Those are the states that were stable in r²SCAN or might become so, and the hybrid hasn't tested any other charge. The valence-band top is the perfect cell's highest level, moved by r²SCAN's step from its k-point to the true top, and the gap of 3.4 eV is DD-RSH-CAM's by our DFT code. DD-RSH-CAM's share of exact exchange falls from 100% at short range to 16% at long range, which is the inverse of the crystal's electronic permittivity, and is half way between at 0.4 Å. In our tests DD-RSH-CAM gives Cu₂O its measured gap, but makes those of CuCl, CuBr and CuI 0.5 to 0.8 eV too wide.", "As the Fermi level rises through the gap, the defect's charge goes from +2 to 0, then −1, then −2. (+2/0) lies 1.01 eV above the valence-band top and 2.34 eV below the conduction-band bottom. It takes more than one electron at once (negative U), and there the charge +1 lies 1.08 eV higher. (0/−1) lies 2.34 eV above the valence-band top and 1.01 eV below the conduction-band bottom. (−1/−2) lies 3.01 eV above the valence-band top and 0.34 eV below the conduction-band bottom.", "Counting from the valence-band top, the study from r²SCAN's energies, in HSE06's gap of 2.6 eV, has (+2/0) at 0.51 eV; (0/−1) at 1.93 eV; (−1/−2) at 2.37 eV. That puts (+2/0) 2.11 eV, (0/−1) 0.70 eV and (−1/−2) 0.25 eV below HSE06's conduction-band bottom.", "At a charge of +2, one Al atom nearby moves 1.2 Å away from the site, and then has 1 S at 2.22 Å and 2 Se at 2.32 to 2.36 Å, while one other Al atom moves 1.2 Å away from the site. At a charge of 0, one Cu atom nearby moves 1.0 Å towards the site, and then has 1 Cu at 2.42 Å, 2 Se at 2.53 to 2.66 Å and 2 Al at 2.68 to 2.74 Å, while one other Cu atom moves 1.0 Å towards the site. At a charge of −1, with one unpaired electron and 73% of the atoms' spin on two Al, two Cu and two Se, one Cu atom nearby moves 1.1 Å towards the site, and then has 1 Cu at 2.37 Å, 2 Se at 2.54 to 2.77 Å and 2 Al at 2.59 to 2.65 Å, while one other Cu atom moves 1.1 Å towards the site. At a charge of −2, one Cu atom nearby moves 1.7 Å, into the empty site, and then has 2 Al at 2.33 to 2.40 Å and 1 Cu at 2.42 Å, while one other Cu atom moves 1.0 Å.", "At a charge of −2 it has in effect become Cu on S's site beside a vacancy of Cu. No barrier to that change was calculated, so a plain vacancy may persist, with other levels. Only the nearest neighbours are listed, so longer bonds may be left out."]}, "run_times": {"this_property": ["Our DFT code, r²SCAN DFPT permittivity and Born charges with their ground state (8 atoms, 96 k-points, further k-points of its own for the field's response): 18 s on 16 vCPUs (AMD EPYC).", "Our DFT code, RPA@r²SCAN dielectric matrix at one q-point with its ground state (8 atoms, 4 k-points, 665 empty bands, 150 eV screening cutoff): 11 s on 16 vCPUs (AMD EPYC).", "Our DFT code, DD-RSH-CAM single point (8 atoms, 75 k-points): 47 s on 16 vCPUs (AMD EPYC).", "Our DFT code, DD-RSH-CAM's screened stand-in single point with band energies (8 atoms, 75 k-points, bands at 3 k-points): 65 s on 16 vCPUs (AMD EPYC).", "Our DFT code, r²SCAN single point (8 atoms, 72 k-points): 6 s on 4 vCPUs (AMD EPYC 9R45).", "Our DFT code, HSE06 single point with band energies (8 atoms, 75 k-points, bands at 3 k-points): 55 s on 16 vCPUs (AMD EPYC).", "Our DFT code, r²SCAN single point with band energies (8 atoms, 128 k-points, bands at 4 k-points): 11 s on 4 vCPUs (AMD EPYC).", "Our DFT code, r²SCAN DFPT Γ-point phonons, permittivity and Born charges with their ground state (8 atoms, 96 k-points, further k-points of its own for the field's response): 32 s on 16 vCPUs (AMD EPYC).", "pydefect, finite-size charge corrections, 28 runs: 1 to 3 s each on 4 vCPUs (AMD EPYC), summing to 67 s.", "Its runs, timed or not, include those on the perfect crystal, and the semilocal search for the defect's structures."]}}